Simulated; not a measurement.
{"formula": "Cu3VO6", "space_group": "Cmc2_1", "property": "band gap and magnetic moments under pressure", "method": {"name": "r²SCAN, from cells of slightly less and more volume with the shape and atoms relaxed, at 0 K", "program": "dft", "known_error": "In our tests of r²SCAN on nine mostly stiff crystals without moments, the gap's dE/d ln V was on average 1.0 eV from the measured one and its dE/dP 7 meV per GPa, though a soft crystal's error per GPa can be many times that, and those tests say nothing of a magnet's slopes."}, "notes": ["The remaining notes are on the crystal's structure and ground state.", "r²SCAN can choose the wrong magnetic order, or give one to a crystal that really has none."], "caution": "Some of these results are doubtful; see the notes after them.", "values": {"gap_slope_with_pressure_meV_per_GPa": -21.5, "gap_slope_with_log_volume_eV": 1.04, "least_direct_gap_slope_with_log_volume_eV": 0.62, "log_moment_slope_with_log_volume": 0.1, "hydrostatic_bulk_modulus_GPa": 48.5}, "structure": {"cell": {"a": 7.934, "b": 11.853, "c": 5.303}, "sites": [["Cu", "4a", 0, 0.0074, 0], ["Cu", "8b", 0.181, 0.3916, 0.13], ["V", "4a", 0, 0.3018, 0.5988], ["O", "4a", 0, 0.3374, 0.9235], ["O", "4a", 0, 0.4192, 0.3877], ["O", "8b", 0.1581, 0.0036, 0.7493], ["O", "8b", 0.1693, 0.2247, 0.5321]], "relaxed_in": "r²SCAN", "starting_structure": "a calculated one from the Alexandria database"}, "ground_state": {"method": "r²SCAN", "program": "dft", "energy_above_hull_meV_per_atom": 64, "band_gap_eV": 0.74, "magnetic_order": "antiferromagnetic"}, "notes_on_the_results": {"notes": ["With 2% less and more volume (steps of 0.02 in ln V), and the shape and atoms relaxed, in the same magnetic order, the pressure changes by +1.02 and −0.92 GPa, which is a bulk modulus of 48.5 GPa. Each 1% of volume changes a by 0.05%, b by 0.74% and c by 0.21%.", "The r²SCAN gap changes by −20 meV when squeezed and by +22 meV when stretched, so dE/d ln V is 1.04 eV and dE/dP is −21.5 meV per GPa.", "The least direct gap changes by −13 meV when squeezed and by +12 meV when stretched, so its dE/d ln V is 0.62 eV and its dE/dP is −12.9 meV per GPa.", "The integral of the spin density's size, which is 0.21 μB per atom, changes by −0.21% when squeezed and by +0.19% when stretched, so d ln m/d ln V is 0.10.", "A slope of under 1 eV in the volume is within the method's error, so even its sign is unsure.", "The remaining notes are on the crystal's structure and ground state.", "Without a U, the gap in r²SCAN of a compound with moments on an open d shell can be several times too narrow."]}, "run_times": {"this_property": ["r²SCAN relaxation in a fixed cell, 6 runs (40 atoms, 96 k-points, spin-polarised): from 1.8 min (2 steps) to 6.0 min (6 steps) on 16 vCPUs (AMD EPYC), summing to 23 min.", "r²SCAN single point with band energies, 3 runs (40 atoms, 96 k-points, bands at 30 k-points, spin-polarised): 70 s to 2.0 min each on 16 vCPUs (AMD EPYC), summing to 4.7 min.", "Together these used 7.5 vCPU-hours."]}}